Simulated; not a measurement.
{"formula": "Sr3EuN2I2", "space_group": "P3m1", "property": "magnetic ground state among collinear orders", "method": {"name": "r²SCAN+rVV10", "program": "dft", "known_error": "On compounds whose moments are Eu's in our tests, it told rightly whether a magnet has a net moment or is an antiferromagnet in 40 of 65, gave a net moment to 25 of the 51 antiferromagnets, and gave moments to all 6 that have no magnetic order. Its competing phases and elements may have used any of our builds. Put on one zero, their energies agreed within 0.13 meV per atom in nine of ten, but about one magnetic run in fifty ended in another state."}, "notes": ["The moments are spins alone, and a site's is that within a sphere whose radius is about 0.4 of its atom's shortest bond.", "A label such as N2 counts that element's sites, in the structure's order.", "The values with spin–orbit coupling rest on a further run, with no atom moved and the spins started along c. All the others leave it out.", "r²SCAN can make the volume of a compound of divalent Eu 5% too small.", "r²SCAN puts europium's filled 4f states too high, so the real gap may be much wider than r²SCAN's.", "The ground state's two gaps alone don't show whether spin–orbit coupling has inverted the bands.", "With spin–orbit coupling a gap in r²SCAN+rVV10 is usually too narrow, unless the bands are inverted, so it needn't be nearer the real one than the gap without."], "caution": "Some of these results are doubtful; see the notes after them.", "structure": {"cell": {"a": 3.959, "c": 15.343}, "sites": [["Sr", "1a", 0, 0, 0], ["Sr", "1a", 0, 0, 0.3322], ["Sr", "1b", "1/3", "2/3", 0.504], ["Eu", "1b", "1/3", "2/3", 0.8307], ["N", "1c", "2/3", "1/3", 0.4171], ["N", "1c", "2/3", "1/3", 0.9115], ["I", "1a", 0, 0, 0.6697], ["I", "1b", "1/3", "2/3", 0.1645]], "relaxed_in": "r²SCAN+rVV10", "starting_structure": "a calculated one from the Open Quantum Materials Database"}, "values": {"magnetic_order": "ferromagnetic", "kind_of_order_is_decided_in_this_method": false, "net_moment_μB_per_formula_unit": 7.0, "magnetisation_T": 0.39, "site_moments_μB": {"Eu": 6.7, "N2": -0.12}, "with_spin_orbit": {"sizes_of_spin_moments_μB": {"Eu": 6.66}, "net_spin_moment_μB_per_formula_unit": 6.98}, "without_it_on_the_same_k_points": {"sizes_of_spin_moments_μB": {"Eu": 6.7}, "net_spin_moment_μB_per_formula_unit": 7.0}, "list_of_orders": [{"order": "parallel spins", "energy_meV_per_magnetic_atom": 0}, {"order": "spins opposed in none of the Eu–Eu pairs at 3.96 Å, none at 6.86 Å and all at 15.34 Å", "energy_meV_per_magnetic_atom": 0.0}, {"order": "spins opposed in 1/3 of the Eu–Eu pairs at 3.96 Å, 2/3 at 6.86 Å and none at 15.34 Å", "energy_meV_per_magnetic_atom": 13.8}, {"order": "spins opposed in 2/3 of the Eu–Eu pairs at 3.96 Å, 1/3 at 6.86 Å and all at 15.34 Å", "energy_meV_per_magnetic_atom": 26}]}, "ground_state": {"method": "r²SCAN+rVV10", "program": "dft", "energy_above_hull_meV_per_atom": 12}, "notes_on_the_results": {"notes": ["By their coarse meshes of k-points, the list's energies can be several meV off.", "The magnetic order is undecided, since the lowest states are too close to rank with confidence. One of them has opposed spins and no net moment, and the values are for another.", "This is the lowest state found from six collinear starts. The list's distances and energies, per Eu, are from rougher runs with fewer k-points, on the structure relaxed from parallel spins. With the full k-points, and relaxed only where that promised a gain, the best other state lies within 0.1 meV per Eu of it. The list leaves out further states, from +26 up."]}}